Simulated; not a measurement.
{"material": "amorphous Ge₃₄Se₅₀Te₁₆", "nominal_atomic_percent": {"Ge": 34.0, "Se": 50.0, "Te": 16.0}, "how_its_cells_were_made": "A learned potential (a NEP) cooled 6 melts of about 100 atoms (starting temperature 1200 K) at 0.7 K/ps, under 0.3 GPa, and another, PET-MAD, annealed them. VASP, in r²SCAN+rVV10 without spin, then relaxed each glass's atoms and volume at 0 K. The melts were cooled under a load, which was chosen to bring six trial glasses near their measured densities. So fast a quench leaves more disorder than a real glass has, and the composition may really crystallise or unmix.", "cells": 6, "density": {"method": "The volume that VASP's r²SCAN+rVV10 gave after the learned potential's quench.", "known_error": "It was about 4% under the measured density in 32 chalcogenide glasses and films.", "g_per_cm3": 4.55}, "thermal_conductivity": {"method": "Calculated by the harmonic theory of Allen and Feldman, in r²SCAN+rVV10 without spin, by our plane-wave PAW DFT code. That relaxed each cell's atoms again at its volume, to 0.003 eV/Å, and found its force constants by perturbation theory, at 300 eV and Γ. They were interpolated to 4×4×4 wavevectors, with the long-ranged forces of the Born charges. A mode's diffusivity sums its couplings to the others by the heat flux, and we gave that sum's delta function a Gaussian's standard deviation of 0.37 to 0.38 meV, which is four spacings of the lower half of the modes. The modes have Bose–Einstein statistics, and the structure is frozen at every temperature. Anharmonicity, the long free paths of sound waves, any electrons' heat and a film's interfaces are left out.", "known_error": "It usually reads low, and it failed its check on changes. For about 35 chalcogenide glasses and films at room temperature, it gave a median of about 0.75 of the measured value, and 0.6 to 1.15 for eight in ten. Most bulk selenides read about 0.7, as did Ge₂Sb₂Te₅, the best-measured film, while one laboratory's films and two Te-rich glasses mostly read high. It followed the changes among bulk Ge–Ga–Se glasses, but among like tellurides it did worse than assuming none. Other temperatures are unchecked, and many such glasses soften or crystallise below 600 K.", "numerical_tests": "In tests on about ten chalcogenide cells, another k-point moved the value at 300 K by up to 4%, and the recommended 500 eV by about 1% at most. Leaving out the Born charges' forces lowered it by 2 to 6%. VASP's force constants, with our own sum, gave 7% more in one cell. Twice the atoms moved GeSe₂'s by −1 ± 3%.", "at_300_k_w_per_m_k": 0.147, "its_standard_error_over_the_cells": 0.005, "by_cell_at_300_k_w_per_m_k": {"1": 0.156, "2": 0.15, "3": 0.158, "4": 0.152, "5": 0.143, "6": 0.127}, "thermal_diffusivity_at_300_k_mm2_per_s": 0.116, "by_temperature_w_per_m_k": {"100 K": 0.133, "150 K": 0.141, "200 K": 0.145, "250 K": 0.146, "300 K": 0.147, "400 K": 0.149, "500 K": 0.149, "600 K": 0.149}}, "minimum_thermal_conductivity": {"method": "Cahill and Pohl's formula, for comparison, with the speeds of sound from Voigt's averages of VASP's r²SCAN+rVV10 elastic constants. For those a learned potential proposed how the ions follow a strain.", "known_error": "It reads high. For about 35 chalcogenides, the value at 300 K was a median 1.3 times the measured one, and 1.1 to 2.1 for eight in ten. Such cells' Young's moduli average about 14% under the measured ones, so the speeds are probably a little low.", "longitudinal_and_transverse_speeds_km_per_s": [2.3, 1.27], "at_300_k_w_per_m_k": 0.27, "at_high_temperature_w_per_m_k": 0.27}, "thermodynamics": {"method": "Our harmonic sums over the same r²SCAN+rVV10 modes of our DFT code, at constant volume.", "known_error": "They weren't checked against measurements. They leave out anharmonicity, expansion, the glass transition and the configurational entropy.", "heat_capacity_j_per_g_k": {"100 K": 0.206, "150 K": 0.245, "200 K": 0.264, "250 K": 0.274, "300 K": 0.28, "400 K": 0.286, "500 K": 0.289, "600 K": 0.291}, "vibrational_entropy_at_300_k_j_per_k_and_mole_of_atoms": 41.5, "zero_point_energy_mev_per_atom": 26.4}, "vibrations": {"method": "Our sums over the same harmonic r²SCAN+rVV10 modes and Allen–Feldman diffusivities of our DFT code, with the cells pooled. A participation ratio is 1 where all atoms share a mode's energy equally.", "known_error": "They weren't checked against measurements. In four cells of various glasses, VASP's wavenumbers agreed within about 5 cm⁻¹ (root mean square). So small a cell describes the lowest band poorly, and overstates a localised mode's participation ratio.", "columns": ["per cent of the modes", "their mean diffusivity in mm²/s", "per cent of the conductivity at 300 K", "their mean participation ratio at Γ", "per cent of the infrared intensity at Γ, by the Born charges of every cell"], "by_wavenumber_per_cm": {"0 to 20": [2.5, 0.48, 10.8, 0.37, 0.4], "20 to 40": [8.2, 0.3, 22.5, 0.43, 1.1], "40 to 60": [10.8, 0.207, 20.2, 0.43, 1.8], "60 to 80": [12.0, 0.161, 17.3, 0.45, 3.0], "80 to 100": [11.0, 0.125, 12.3, 0.44, 3.9], "100 to 120": [7.5, 0.086, 5.7, 0.37, 3.9], "120 to 140": [4.3, 0.041, 1.6, 0.23, 2.7], "140 to 160": [3.8, 0.027, 0.9, 0.15, 4.6], "160 to 180": [4.7, 0.023, 0.9, 0.13, 6.2], "180 to 200": [5.0, 0.022, 1.0, 0.12, 6.7], "200 to 220": [4.2, 0.016, 0.5, 0.09, 6.6], "220 to 240": [5.2, 0.022, 0.9, 0.1, 14.7], "240 to 260": [5.9, 0.042, 2.0, 0.16, 20.2], "260 to 280": [5.7, 0.035, 1.6, 0.15, 11.5], "280 to 300": [5.6, 0.027, 1.2, 0.14, 7.4], "300 to 320": [3.4, 0.02, 0.5, 0.09, 5.1], "320 to 340": [0.2, 0.001, 0.0, 0.03, 0.2]}}, "dielectric_response": {"method": "Perturbation theory in r²SCAN+rVV10 by our DFT code, on one shifted k-point, with the ions' part from the harmonic modes at Γ. One soft mode can dominate that part in a cell, so these are medians over every cell.", "known_error": "These weren't checked against measurements, and defect levels in a quenched cell's gap can inflate them. In 99 chalcogenide cells the electronic constant was a median 6% above that of a method in VASP, and the static one 9%. In cells 1, 2, 3 and 4, the program warned that the k-points may be too few for this response.", "electronic_dielectric_constant": 8.4, "static_dielectric_constant": 13.5, "mean_born_charges_e": {"Ge": 2.35, "Se": -1.45, "Te": -0.46}}, "run_times": ["r²SCAN+rVV10 relaxation, perturbation theory with a field and Allen–Feldman sums in our DFT code, 6 runs (100 atoms): 987 to 1,353 s each on 16 vCPUs (AMD EPYC)."]}